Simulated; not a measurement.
{"formula": "RbCdGaF6", "space_group": "Imma", "property": "orbital make-up of the electronic states", "method": {"name": "r²SCAN, with Löwdin's projections of the states", "program": "our DFT code", "known_error": "In our tests on 61 crystals, our DFT code and VASP agreed within 0.05 eV on a centre and 1 point on a share nine times in ten, but another choice of orbitals often changes a share by 10 to 60% of itself, and typically moves a centre by 0.1 eV, or by 0.3 for an early metal's d and 0.7 for a metal's p."}, "notes": ["Our DFT code projects the states on free atoms' orbitals, made orthogonal by Löwdin's method, and our own script averages over energy, so counts and shares are approximate.", "A shell's centre is the mean energy of the middle 80% of its filled states, over all its element's atoms, and its marks are the means around their 10% and 90% points. Its count includes its share of the bonds, so a formally empty shell has one too.", "What a shell has below the lowest energy that is counted, as in the 2s bands of N, O and F, is left out, so its count can be short.", "In our tests against measurement (in arXiv:1505.05245 and arXiv:2007.11150), r²SCAN put the d states of Zn and Cd 1.6 to 3.2 eV too high.", "Energies are from the valence-band top, and states are counted down to −12 eV, or −17 for Rb 4p, Cd 4d and Ga 4s. A shell may have gaps between its marks, so its centre is a mean and needn't be a level. Weight in a distant band can pull a mark far out, and the centre too.", "The shares of the highest filled and the lowest empty state are means over any states that are degenerate with them. Those within 0.3 eV can differ, since a flatter band nearby can outweigh that state.", "These states are calculated without spin–orbit coupling, which would split Rb 4p.", "The remaining notes are on the crystal's structure and ground state.", "The gap of a halide in r²SCAN is typically 25 to 35% too narrow, by our tests."], "caution": "Some of these results are doubtful; see the notes after them.", "structure": {"cell": {"a": 7.443, "b": 7.449, "c": 10.087}, "sites": [["Rb", "4e", 0, 0.25, 0.6517], ["Cd", "4c", 0.25, 0.25, 0.25], ["Ga", "4a", 0, 0, 0], ["F", "4e", 0, 0.25, 0.3572], ["F", "4e", 0, 0.25, 1.0299], ["F", "16j", 0.1774, -0.0123, 0.1315]], "relaxed_in": "r²SCAN", "starting_structure": "a calculated one from the Alexandria database"}, "values": {"filled_shells": {"Rb 4p": {"electrons_per_atom": 6.0, "centre_eV": -7.03, "lower_mark_eV": -7.1, "upper_mark_eV": -6.9}, "Cd 4d": {"electrons_per_atom": 10.0, "centre_eV": -4.84, "lower_mark_eV": -5.3, "upper_mark_eV": -2.7}, "Ga 4s": {"electrons_per_atom": 0.4, "centre_eV": -5.52, "lower_mark_eV": -6.3, "upper_mark_eV": -3.0}, "Ga 4p": {"electrons_per_atom": 0.6, "centre_eV": -3.47, "lower_mark_eV": -5.7, "upper_mark_eV": -1.8}, "F 2p": {"electrons_per_atom": 5.7, "centre_eV": -1.79, "lower_mark_eV": -4.3, "upper_mark_eV": -0.6}}, "shares_within_0.3_eV_of_the_valence_band_top_percent": {"F 2p": 78, "Cd 4d": 20, "the rest": 2}, "shares_within_0.3_eV_of_the_conduction_band_bottom_percent": {"Ga 4s": 8, "F 2p": 8, "Ga 4p": 1, "the rest": 83}, "shares_of_the_highest_filled_state_percent": {"F 2p": 78, "Cd 4d": 20, "the rest": 2}, "shares_of_the_lowest_empty_state_percent": {"Ga 4s": 8, "F 2p": 6, "the rest": 86}}, "ground_state": {"method": "r²SCAN", "program": "our DFT code", "energy_above_hull_meV_per_atom": 19, "magnetic_order": "none"}, "notes_on_the_results": {"notes": ["The highest energy at which Rb 4p holds most of the states is −6.89 eV, and the next band begins 0.55 eV above that.", "The rest of the states lies in shells that aren't named, such as most elements' outer s, or in no orbital, as between the atoms. At the conduction-band bottom it is so large that the named shells are a poor description. Most metals' empty p shells aren't projected on, so their neighbours' counts and shares take in part of that weight."]}, "run_times": {"this_property": ["Our DFT code, r²SCAN single point with density of states (18 atoms, 5×5×5 k-mesh, 11×11×11 k-mesh for the density of states): 24 s on 16 vCPUs (AMD EPYC)."]}}